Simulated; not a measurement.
{"formula": "CuPdO3", "space_group": "Cmmm", "property": "electric field gradients and quadrupole couplings", "method": {"name": "r²SCAN+U (U = 3 eV on Cu)", "program": "dft", "known_error": "In our tests on 74 crystals, none a known magnet or with a U, 83 quadrupole couplings lay typically 10% from the measured ones, but small ones can be far off, and in four salts with nearly degenerate d orbitals Fe's Mössbauer splittings were mostly 1.6 to 3 times too large."}, "notes": ["The gradients are for atoms at rest. Vzz is the tensor's principal value of largest size. A coupling is the size of eQVzz/h, for the isotope's tabulated quadrupole moment Q (Stone, IAEA, INDC(NDS)-0833, 2021). A site's number counts its element's sites in the structure's order.", "The gradients are those of the magnetic state, whose order, uneven filling of the orbitals or slight distortion can give a site a gradient or an asymmetry that the structure's symmetry forbids. Where it makes a site's atoms differ, the largest is given. An NQR line leaves out the hyperfine field of that order, which would split it.", "The remaining notes are on the crystal's structure and ground state.", "In our tests on ten oxides and oxychlorides of divalent Cu, the gap in r²SCAN with a U missed measured ones by 0.4 eV on average, and was from 1.0 too narrow to 0.4 too wide.", "r²SCAN+U can choose the wrong magnetic order, or give one to a crystal that really has none.", "Where Cu is beyond divalent, the gap and the moments can be false: r²SCAN with a U gave both to LaCuO₃, whose films are paramagnetic metals (Wang et al., arXiv:2504.07369, 2025)."], "caution": "Some of these results are doubtful; see the notes after them.", "values": {"sites": {"Cu1": {"Vzz_1e21_V_per_m2": -20.5, "asymmetry": 0.09, "Vzz_axis": "along a", "isotope": "63Cu", "quadrupole_coupling_size_MHz": 109, "highest_NQR_line_MHz": 54.6}, "Cu2": {"Vzz_1e21_V_per_m2": 1.89, "asymmetry": 0.25, "Vzz_axis": "along c", "isotope": "63Cu", "quadrupole_coupling_size_MHz": 10.0, "highest_NQR_line_MHz": 5.07}, "Pd": {"Vzz_1e21_V_per_m2": null}, "O1": {"Vzz_1e21_V_per_m2": -9.26, "asymmetry": 0.53, "isotope": "17O", "quadrupole_coupling_size_MHz": 5.73, "highest_NQR_line_MHz": 1.64}, "O2": {"Vzz_1e21_V_per_m2": -13.1, "asymmetry": 0.16, "isotope": "17O", "quadrupole_coupling_size_MHz": 8.11, "highest_NQR_line_MHz": 2.42}}}, "structure": {"cell": {"a": 7.06, "b": 9.819, "c": 3.058}, "sites": [["Cu", "2a", 0, 0, 0], ["Cu", "2b", 0.5, 0, 0], ["Pd", "4f", 0.25, 0.25, 0.5], ["O", "4j", 0, 0.143, 0.5], ["O", "8p", 0.1962, 0.3723, 0]], "relaxed_in": "r²SCAN+U (U = 3 eV on Cu)", "starting_structure": "a calculated one from the Alexandria database"}, "ground_state": {"method": "r²SCAN+U", "program": "dft", "energy_above_hull_meV_per_atom": 0, "magnetic_order": "antiferromagnetic"}, "notes_on_the_results": {"notes": ["In 10²¹ V/m², Vzz comes out as −2.25 (asymmetry 0.81) at Pd. That isn't given as a value, since it's what is left of large parts that cancel, on which our codes have disagreed.", "By Löwdin's projections, Cu1's d orbitals hold 9.27 electrons, and dxy + dx²−y² − (dxz + dyz)/2 − dz² is −0.66, with z along the axis of Vzz; Cu2's d orbitals hold 9.30 electrons, and dxy + dx²−y² − (dxz + dyz)/2 − dz² is −0.51, with z along the axis of Vzz. These counts move charge from anions to cations, so they compare only between sites with like neighbours, and to about 0.03 electron. A positive imbalance makes Vzz more positive, but uneven p orbitals, which aren't counted, often outweigh it.", "Where the asymmetry is near 1, Vzz's sign and axis say little.", "The remaining notes are on the crystal's structure and ground state.", "The electrons with a U may settle in several states, and this is the lowest that a search found in this cell."]}, "run_times": {"this_property": ["r²SCAN+U single point with electric field gradients (20 atoms, 8×8×8 k-mesh, spin-polarised): 58 s on 16 vCPUs (AMD EPYC).", "r²SCAN+U single point (20 atoms, 8×8×8 k-mesh, spin-polarised): 74 s on 16 vCPUs (AMD EPYC).", "Together these used 35 vCPU-minutes."]}}